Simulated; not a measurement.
{"reaction": "Mg(dmap)2 + H2O → Mg(OH)(dmap) + Hdmap", "what": "Exchange of dmap in bis(1-dimethylamino-2-propoxo)magnesium with H2O, in the gas", "ligands": {"dmap": "1-dimethylamino-2-propoxo", "OH": "hydroxo"}, "about": "Each species is calculated as one uncharged molecule in vacuum, in its lowest form found, whatever its form in a real solid, liquid or vapour. Molecules are chosen to fill series, and some have never been made.", "series": ["Exchange of dmap in M(dmap)2 with H2O, in the gas", "Exchange of X in MgX2 with H2O, in the gas"], "method": {"program": "The DFT code, in Gaussian basis sets, with all electrons and scalar relativity (X2C).", "structures": "Shapes, conformers and spins were searched with the learned potential OrbMol-v2. The lowest few of each spin were then relaxed in PBE0-D3(BJ), which also gave the harmonic vibrations. That used x2c-TZVPPall on C and H, and the energies' basis on other atoms.", "energies": "Single points on those structures, each with a search for lower electronic states, in x2c-TZVPPall (quadruple zeta from K on) with added diffuse functions, and with no counterpoise correction. Open shells are unrestricted, and so is a singlet where that lowers it. Each species has the spin that is lowest in ωB97M-V, which is the main method. ωB97M(2) is a double hybrid.", "CCSD(T)": "On restricted Hartree–Fock orbitals, in x2c-TZVPPall, plus MP2's change on going to x2c-QZVPPall with added diffuse functions. Hf to Hg instead have cc-pwCVTZ-PP and cc-pwCVQZ-PP, with core potentials. The valence is correlated, with any shells just under it, and the rest is frozen. It isn't extrapolated to a complete basis.", "thermal_terms": "An ideal gas at 1 bar, of rigid rotors with PBE0-D3(BJ)'s unscaled harmonic vibrations. The entropy of modes under about 100 cm⁻¹ is damped by Grimme's formula. Only one conformer counts, so entropies and free energies of floppy molecules are rough. All the methods share these terms, and the spin–orbit shift.", "charges_and_bond_orders": "Intrinsic charges and spin populations come from the DFT code's own form of intrinsic atomic orbitals, and bond orders are Wiberg–Mayer indices in similar orbitals.", "spin_orbit_coupling": "Only degenerate radicals' first-order lowering is counted, from their PBE0 orbitals, or for a free atom from the DFT code's built-in PBE atom."}, "check_against_measurements": "This reaction counts as unchecked, as the check had too few cases like it. On 30 measured exchange enthalpies (nearly all the mean, per ligand, of replacing all of a centre's halides, methyls or hydrides with HF or water), ωB97M-V is off by a mean of 5 kJ/mol (11%), and passes the marks that were set beforehand.", "check_of_the_search": "Of 139 random reactions that were searched again, with 2.5 times the effort and other random starts, 0 of 263 species and 2 of 32 saddles came out over 4 kJ/mol lower. The largest fall in a barrier was 41 kJ/mol (13%). The reaction enthalpies moved by a mean of 0.1 kJ/mol (0.04%). That leaves out 1 whose repeat hadn't ended.", "products_less_reactants": {"enthalpy_at_298_K_kJ_per_mol": {"ωB97M-V": 69.3, "PBE0-D3(BJ)": 71.1, "r²SCAN-D4": 70.5, "ωB97M(2)": 70.9, "CCSD(T)": 74.5}, "agreement": "The 5 values agree on its sign. They span 5 kJ/mol, or 7% of ωB97M-V's.", "its_parts_kJ_per_mol": {"ωB97M-V electronic energy": 68.1, "spin–orbit shift": 0.0, "PBE0-D3(BJ) zero-point energy": 4.1, "heating to 298 K": -2.9}, "PBE0-D3(BJ)_entropy_at_298_K_J_per_mol_K": 64, "ωB97M-V_Gibbs_energy_at_1_bar_kJ_per_mol": {"298 K": 50, "500 K": 36, "700 K": 21}, "D3(BJ)_dispersion's_part_of_PBE0's_value_kJ_per_mol": 18.8}, "barrier": {"path": "One step, in the reactant's spin, in which one molecule of the co-reactant binds to the centre, and passes a hydrogen to the leaving ligand's donor atom. No other mechanism was searched, and one may be faster. Any complex of the two reactants isn't calculated here. Where a Lewis acid meets a base such as NH3 or H2O, the barrier from their complex can be higher by 100 kJ/mol or more.", "search": "It's the lowest found in 24 tries with the learned potential OrbMol-v2, refined in PBE0-D3(BJ). Only the potential's own saddle, which lies close by, was followed downhill to both sides.", "check_against_measurements": "This kind of step is unchecked, as the check had no such case. A check on 9 measured activation energies (of β-hydride elimination from alkyls of B, Al and Ga, and of the decay of SiH4, Si2H6 and GeH4) missed its marks, as only 5 gave a saddle in PBE0. With ωB97M-V added for such saddles, 9 of the same cases give one, and ωB97M-V is off by a mean of 10 kJ/mol (6.3%), and most on Si2H6, whose saddle lies under its products. Its changes between like molecules are 83% off, and too few are clear for a verdict.", "notes": ["The saddle lies below the separate reactants, which first bind to each other.", "In enthalpy the saddle lies below the separate products, so parting those takes more than this barrier."], "from_the_separate_reactants_to_the_saddle_without_tunnelling": {"enthalpy_at_298_K_kJ_per_mol": {"ωB97M-V": -72.3, "PBE0-D3(BJ)": -74.7, "r²SCAN-D4": -83.0, "ωB97M(2)": -70.3, "CCSD(T)": -70.4}, "agreement": "The 5 values agree on its sign. They span 13 kJ/mol, or 17% of ωB97M-V's.", "its_parts_kJ_per_mol": {"ωB97M-V electronic energy": -67.8, "spin–orbit shift": 0.0, "PBE0-D3(BJ) zero-point energy": 1.3, "heating to 298 K": -5.8}, "PBE0-D3(BJ)_entropy_at_298_K_J_per_mol_K": -158, "ωB97M-V_Gibbs_energy_at_1_bar_kJ_per_mol": {"298 K": -25, "500 K": 7, "700 K": 38}, "D3(BJ)_dispersion's_part_of_PBE0's_value_kJ_per_mol": -10.3}, "saddle_in_PBE0-D3(BJ)": {"imaginary_wavenumber_cm⁻¹": 605, "breaking": [{"bond": "O–H", "length_Å": 1.167, "order": 0.47}, {"bond": "Mg–O", "length_Å": 2.085, "order": 0.12}], "forming": [{"bond": "O–H", "length_Å": 1.262, "order": 0.39}, {"bond": "Mg–O", "length_Å": 2.027, "order": 0.15}], "moving_hydrogen's_intrinsic_charge_e": 0.34, "centre's_intrinsic_charge_e": 1.64, "atoms_Å": "Mg 0.000 0.000 0.000; O -0.711 1.530 0.865; C -0.925 1.474 2.219; C -2.232 2.139 2.624; C -0.930 0.016 2.704; N 0.144 -0.752 2.069; C -0.026 -2.183 2.255; C 1.459 -0.342 2.548; H -0.118 2.002 2.768; H -2.219 3.186 2.319; H -3.069 1.651 2.117; H -2.400 2.095 3.704; H -0.866 -0.050 3.801; H -1.876 -0.443 2.395; H -1.008 -2.487 1.888; H 0.739 -2.714 1.688; H 0.050 -2.469 3.313; H 1.601 0.725 2.375; H 2.224 -0.893 2.000; H 1.573 -0.537 3.623; O 1.448 -1.342 -0.670; C 2.249 -0.881 -1.717; C 2.710 -2.015 -2.615; C 1.493 0.167 -2.538; N 0.836 1.145 -1.673; C -0.228 1.860 -2.367; C 1.782 2.096 -1.100; H 3.145 -0.410 -1.285; H 1.848 -2.514 -3.064; H 3.356 -1.653 -3.418; H 3.263 -2.750 -2.030; H 2.161 0.660 -3.260; H 0.709 -0.344 -3.102; H 0.165 2.465 -3.196; H -0.738 2.510 -1.655; H -0.947 1.143 -2.764; H 2.568 1.566 -0.561; H 1.251 2.736 -0.396; H 2.252 2.710 -1.881; O -0.853 -1.465 -1.112; H 0.291 -1.686 -1.040; H -1.412 -2.207 -0.891"}}, "rates": {"method": "Transition-state theory for this one path, with no tunnelling or recrossing, for a free precursor molecule in 100 Pa of the co-reactant. It's capped where the step or its reverse would outrun the collisions of hard spheres 5 Å across. Where the two bind by over about 90 kJ/mol, most of the precursor can be held as their complex, and reacts more slowly than this. It's the forward rate alone, in the high-pressure limit, so a small molecule at a reactor's pressure can be far slower, and a surface far faster. The rates aren't checked against measurements, and an error of 10 kJ/mol changes one 8-fold at 300 °C. The methods share their entropies, whose error can be tenfold too, and isn't in the spread.", "200 °C": {"log10_of_the_rate_per_s": {"ωB97M-V": 2.5, "PBE0-D3(BJ)": 2.3, "r²SCAN-D4": 2.4, "ωB97M(2)": 2.3, "CCSD(T)": 1.9}, "spread_across_methods_in_powers_of_ten": 0.6, "in_ωB97M-V": {"set_by": "the products' parting", "ΔH_kJ_per_mol": 69, "log10_of_the_prefactor_of_exp(−ΔH/RT)_per_s": 10.1}}, "300 °C": {"log10_of_the_rate_per_s": {"ωB97M-V": 3.9, "PBE0-D3(BJ)": 3.7, "r²SCAN-D4": 3.7, "ωB97M(2)": 3.7, "CCSD(T)": 3.4}, "spread_across_methods_in_powers_of_ten": 0.5, "in_ωB97M-V": {"set_by": "the products' parting", "ΔH_kJ_per_mol": 68, "log10_of_the_prefactor_of_exp(−ΔH/RT)_per_s": 10.1}}, "400 °C": {"log10_of_the_rate_per_s": {"ωB97M-V": 4.8, "PBE0-D3(BJ)": 4.7, "r²SCAN-D4": 4.7, "ωB97M(2)": 4.7, "CCSD(T)": 4.4}, "spread_across_methods_in_powers_of_ten": 0.4, "in_ωB97M-V": {"set_by": "the products' parting", "ΔH_kJ_per_mol": 68, "log10_of_the_prefactor_of_exp(−ΔH/RT)_per_s": 10.1}}}, "species": [{"species": "Mg(dmap)2", "name": "bis(1-dimethylamino-2-propoxo)magnesium", "formula": "C10H24MgN2O2", "spin": "singlet", "starts_relaxed": {"by the learned potential": 32, "by DFT, until clearly higher": 2}, "in_PBE0-D3(BJ)": {"bonds_to_the_centre": [{"ligand": "dmap", "count": 2, "binds": "by 2 of its 2 possible donor atoms", "distances_Å": {"Mg–O": 1.879, "Mg–N": 2.172}, "sum_of_those_bonds'_orders": 0.35, "ligand's_intrinsic_charge_e": -0.82}], "angles_degrees": {"N–Mg–N": [120], "N–Mg–O": [85, 110], "O–Mg–O": [150]}, "centre's_charge_e": {"intrinsic": 1.64, "Bader": 1.73}, "dipole_moment_D": 4.11, "highest_filled_level_eV": -6.13, "orbital_gap_eV": 5.74, "zero_point_energy_kJ_per_mol": 905.1, "entropy_at_298_K_J_per_mol_K": 568, "strongest_harmonic_infrared_bands_[cm⁻¹,km/mol]": [[697, 142], [1180, 196], [2877, 193], [3003, 230], [3105, 117]], "atoms_Å": "Mg 0.000 0.000 0.000; O -1.331 1.154 0.655; C -1.894 0.810 1.860; C -3.370 1.173 1.921; C -1.740 -0.698 2.123; N -0.386 -1.163 1.793; C -0.316 -2.612 1.699; C 0.601 -0.680 2.756; H -1.401 1.344 2.697; H -3.486 2.246 1.767; H -3.913 0.657 1.124; H -3.821 0.908 2.882; H -1.999 -0.962 3.160; H -2.430 -1.229 1.459; H -1.047 -2.972 0.973; H 0.681 -2.909 1.370; H -0.527 -3.093 2.664; H 0.561 0.407 2.817; H 1.599 -0.973 2.427; H 0.414 -1.092 3.757; O 1.763 -0.279 -0.587; C 1.910 -0.780 -1.858; C 3.101 -1.720 -1.964; C 0.641 -1.531 -2.297; N -0.573 -0.782 -1.945; C -1.766 -1.608 -2.028; C -0.734 0.408 -2.778; H 2.082 0.035 -2.590; H 2.976 -2.558 -1.272; H 3.226 -2.116 -2.977; H 4.010 -1.187 -1.685; H 0.655 -1.766 -3.372; H 0.601 -2.478 -1.747; H -1.958 -1.944 -3.057; H -2.629 -1.039 -1.679; H -1.650 -2.491 -1.398; H 0.153 1.037 -2.706; H -1.594 0.980 -2.429; H -0.883 0.138 -3.832"}}, {"species": "H2O", "name": "water", "formula": "H2O", "smiles": "O", "spin": "singlet"}, {"species": "Mg(OH)(dmap)", "name": "(1-dimethylamino-2-propoxo)(hydroxo)magnesium", "formula": "C5H13MgNO2", "spin": "singlet", "starts_relaxed": {"by the learned potential": 32, "by DFT, until clearly higher": 1}, "in_PBE0-D3(BJ)": {"bonds_to_the_centre": [{"ligand": "OH", "count": 1, "distances_Å": {"Mg–O": 1.806}, "bond_order": 0.33, "relaxed_force_constant_N_per_m": 246, "ligand's_intrinsic_charge_e": -0.87}, {"ligand": "dmap", "count": 1, "binds": "by 2 of its 2 possible donor atoms", "distances_Å": {"Mg–O": 1.859, "Mg–N": 2.154}, "sum_of_those_bonds'_orders": 0.38, "ligand's_intrinsic_charge_e": -0.81}], "angles_degrees": {"N–Mg–O": [86, 114], "O–Mg–O": [160]}, "centre's_charge_e": {"intrinsic": 1.68, "Bader": 1.73}, "dipole_moment_D": 3.45, "highest_filled_level_eV": -6.61, "orbital_gap_eV": 6.13, "zero_point_energy_kJ_per_mol": 486.3, "entropy_at_298_K_J_per_mol_K": 442, "strongest_harmonic_infrared_bands_[cm⁻¹,km/mol]": [[364, 68], [790, 134], [1179, 98], [2892, 78], [3010, 93]], "atoms_Å": "Mg 0.000 0.000 0.000; O 1.744 -0.468 0.057; H 2.454 -0.649 -0.546; O -1.666 0.446 -0.694; C -2.633 0.755 0.240; C -4.007 0.267 -0.189; C -2.284 0.140 1.605; N -0.865 0.346 1.942; C -0.428 -0.539 3.016; C -0.606 1.738 2.309; H -2.707 1.851 0.375; H -3.991 -0.817 -0.327; H -4.778 0.519 0.545; H -4.273 0.724 -1.142; H -2.443 -0.941 1.539; H -2.930 0.527 2.407; H -0.615 -1.576 2.738; H -0.959 -0.327 3.953; H 0.643 -0.415 3.177; H -0.907 2.401 1.498; H -1.165 2.019 3.210; H 0.459 1.873 2.500"}}, {"species": "Hdmap", "name": "1-dimethylamino-2-propanol", "formula": "C5H13NO", "smiles": "C[C@H](O)CN(C)C", "spin": "singlet"}], "run_times": ["search over shapes, conformers and spins, with the learned potential OrbMol-v2, 4 runs (3 to 39 atoms): 13 to 312 s each on 4 vCPUs (AMD EPYC).", "PBE0-D3(BJ) relaxations and vibrations, in the DFT code (39 atoms): 452 s on 16 vCPUs (AMD EPYC).", "single points in four functionals, with PBE0's charges and bond orders, in the DFT code, 2 runs (39 to 42 atoms): 299 to 387 s each on 16 vCPUs (AMD EPYC).", "PBE0-D3(BJ) relaxations and vibrations, in the DFT code (3 atoms): 7 s on 4 vCPUs (AMD EPYC).", "single points in four functionals, with PBE0's charges and bond orders, in the DFT code (3 atoms): 13 s on 4 vCPUs (AMD EPYC).", "PBE0-D3(BJ) relaxations and vibrations, in the DFT code, 2 runs (20 to 22 atoms): 37 to 161 s each on 8 vCPUs (AMD EPYC).", "single points in four functionals, with PBE0's charges and bond orders, in the DFT code, 2 runs (20 to 22 atoms): 79 to 122 s each on 8 vCPUs (AMD EPYC).", "CCSD(T) in a triple-zeta basis, and MP2 in a quadruple-zeta one, in the DFT code, 2 runs (39 to 42 atoms): 88 to 149 s each on one H200.", "CCSD(T) in a triple-zeta basis, and MP2 in a quadruple-zeta one, in the DFT code (3 atoms): 3 s on 4 vCPUs (AMD EPYC).", "CCSD(T) in a triple-zeta basis, and MP2 in a quadruple-zeta one, in the DFT code (22 atoms): 492 s on 32 vCPUs (AMD EPYC).", "CCSD(T) in a triple-zeta basis, and MP2 in a quadruple-zeta one, in the DFT code (20 atoms): 149 s on 16 vCPUs (AMD EPYC).", "search for the saddle point, with the learned potential OrbMol-v2 (42 atoms): 1,828 s on 4 vCPUs (AMD EPYC).", "PBE0-D3(BJ) saddle search and vibrations, in the DFT code (42 atoms): 375 s on 16 vCPUs (AMD EPYC)."]}